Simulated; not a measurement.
{"formula": "Sr8AsP3Br4", "space_group": "R-3m", "property": "spin–orbit splittings at the band edges", "method": {"name": "r²SCAN with spin–orbit coupling", "program": "dft", "known_error": "In our tests on 11 semiconductors with no atom heavier than tellurium, r²SCAN's split-off energies were typically 5% under the measured ones (in Carrier and Wei, arXiv:cond-mat/0403409), while its gaps are usually too narrow, and its spin splittings have had only one test against measurement (Sakano et al., arXiv:1205.3005)."}, "notes": ["The bands, and so the gap, were made self-consistent with spin–orbit coupling, with no atom moved.", "The crystal has an inversion, which with time reversal keeps every level twofold, so no band's spins are split.", "The remaining notes are on the crystal's structure and ground state.", "The gap in r²SCAN+rVV10 is typically 20 to 30% too narrow, by our tests."], "values": {"r²SCAN_gap_without_the_coupling_eV": 1.75, "r²SCAN_gap_with_the_coupling_eV": 1.7, "valence_top_at": "Γ", "conduction_bottom_at": "Γ", "valence_spin_splitting_meV": 0, "valence_spin_splitting_coefficient_α_eV_Å": 0, "conduction_spin_splitting_meV": 0, "conduction_spin_splitting_coefficient_α_eV_Å": 0}, "structure": {"cell": {"a": 8.934, "c": 21.962}, "sites": [["Sr", "6c", 0, 0, 0.2632], ["Sr", "18h", 0.165, 0.835, 0.5961], ["As", "3a", 0, 0, 0], ["P", "9e", 0.5, 0, 0], ["Br", "3b", 0, 0, 0.5], ["Br", "9d", 0.5, 0, 0.5]], "relaxed_in": "r²SCAN+rVV10", "starting_structure": "a calculated one from the Alexandria database"}, "ground_state": {"method": "r²SCAN+rVV10", "program": "dft", "energy_above_hull_meV_per_atom": 1, "magnetic_order": "none"}, "notes_on_the_results": {"notes": ["Without the coupling, the conduction edge at Γ has three levels within 5.5 meV. With it, the second pair of levels there lies 5.4 meV higher than the first, and the third 5.6 meV higher. The closest fit to one threefold level has a split-off energy of under 1 meV. That doesn't count as a value, since unrelated levels can fit so small an energy by chance.", "Without the coupling, the valence edge isn't a threefold level that lies clear of the other bands, so it gets no split-off energy."]}, "run_times": {"this_property": ["r²SCAN single point, 2 runs (16 atoms): 14 s (3×3×3 k-mesh) and 44 s (108 k-points) on 4 vCPUs (Intel Xeon).", "r²SCAN single point with band energies (16 atoms, 3×3×3 k-mesh, bands at 35 k-points): 12 s on 16 vCPUs (Intel Xeon).", "r²SCAN single point with band energies (16 atoms, 3×3×3 k-mesh, bands at 3 k-points): 12 s on 4 vCPUs (Intel Xeon).", "r²SCAN+SOC single point with band energies (16 atoms, 3×3×3 k-mesh, with a search for the band edges over many further k-points): 22 s on 16 vCPUs (Intel Xeon).", "Together these used 14 vCPU-minutes."]}}